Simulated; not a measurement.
{"formula": "Bi3GaO6", "space_group": "Cmc2_1", "property": "vacancy", "of": {"defect": "Bi vacancy", "charge": 0}, "method": {"name": "r²SCAN supercell, relaxed in a fixed cell", "program": "dft", "known_error": "In 25 pure metals the vacancy's energy was 0.3 eV from the measured one on average and up to 1.1 eV off, and five vacancies other than O's in compounds with a gap were 0.2 to 1.1 eV too low; no alloy or metallic compound was checked, and of magnetic compounds only two oxides, whose O vacancies were 0.3 and 0.9 eV too high."}, "notes": ["Only the neutral defect was calculated, though in a crystal with a gap a charged one may cost less.", "An element's sites are numbered in the order in which the structure lists them.", "The values leave out spin–orbit coupling.", "The remaining notes are on the crystal's structure and ground state.", "With spin–orbit coupling a gap in r²SCAN is usually too narrow, so it needn't be nearer the real one than the gap without."], "values": {"formation_energy_with_its_atom_put_in_its_element_eV": null, "element_as": null, "change_of_net_moment_muB": null}, "structure": {"cell": {"a": 9.516, "b": 11.87, "c": 5.447}, "sites": [["Bi", "4a", 0, 0.1005, 0], ["Bi", "8b", 0.1917, 0.3828, -0.0135], ["Ga", "4a", 0, 0.3047, 0.5409], ["O", "4a", 0, 0.276, 0.2131], ["O", "4a", 0, 0.4395, 0.7151], ["O", "8b", 0.1494, 0.0334, 0.2598], ["O", "8b", 0.1634, 0.2492, 0.6943]], "relaxed_in": "r²SCAN", "starting_structure": "a calculated one from the Alexandria database"}, "ground_state": {"method": "r²SCAN", "program": "dft", "energy_above_hull_meV_per_atom": 58, "magnetic_order": "none"}, "notes_on_the_results": {"notes": ["Its energy isn't settled. Of the 42 atoms over 5.2 Å away, it moves 4 by more than the 0.5 Å that is allowed. The largest such move is O's 0.94 Å, so the supercell may be too small for it, or the crystal unstable. The crystal itself has a lower form, into which the defect lets it relax. With the atom put back, the supercell of 80 atoms relaxes to 16 meV per atom under the crystal, or 1.32 eV in all. There O has moved furthest, by 0.70 Å, and to within 0.1 Å the space group is Cc. In a supercell of 80 atoms that repeats every 10.9 Å, the calculation gave 5.06 eV for the vacancy on Bi1, against rhombohedral Bi (space group R-3m). The vacancy is set against the supercell relaxed without it, which lies 1.32 eV under the undistorted crystal. The cell's net moment changed by 1.00 μB. A lone vacancy's energy in this crystal may be very different, so nothing here counts as a value. A learned potential (PET-OMat) gave DFT its first guess. 15 further starting structures for DFT had a new bond between two of the vacancy's anions, or one anion moved into the empty site. One of the second kind gave the lowest form. Its lead over the other forms may include the crystal's own gain.", "The remaining notes are on the crystal's structure and ground state.", "Without spin–orbit coupling, a wide gap in r²SCAN of an oxide of Bi is typically within about 10% of the measured edge of absorption."]}, "run_times": {"this_property": ["The learned potential PET-OMat, relaxations of a supercell with a vacancy (79 atoms, 2 defect positions): 2.1 min on 16 vCPUs (AMD EPYC).", "r²SCAN relaxation in a fixed cell, 41 runs (6 k-points): from 33 s (79 atoms, spin-polarised, 6 steps) to 4.7 min (79 atoms, spin-polarised, 18 steps) on 16 vCPUs, summing to 79 min.", "r²SCAN single point, 45 runs: from 18 s (79 atoms, 6 k-points, spin-polarised) to 6.1 min (79 atoms, 3×3×3 k-mesh, spin-polarised) on 16 vCPUs, summing to 43 min.", "r²SCAN single point, 2 runs (20 atoms): 11 s (24 k-points) and 36 s (108 k-points) on 4 vCPUs (Intel Xeon 6975P-C).", "Together these used 33 vCPU-hours.", "Its runs, timed or not, include those on the perfect crystal, but not any shared ones behind its element's energy."]}}